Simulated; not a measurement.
{"formula": "CoPd3", "space_group": "I4/mmm", "property": "electric field gradients and quadrupole couplings", "method": {"name": "r²SCAN", "program": "our DFT code", "known_error": "In our tests on 74 crystals, none a known magnet or with a U, 83 quadrupole couplings lay typically 10% from the measured ones, but small ones can be far off, and in four salts with nearly degenerate d orbitals Fe's Mössbauer splittings were mostly 1.6 to 3 times too large."}, "notes": ["The gradients are for atoms at rest. Vzz is the tensor's principal value of largest size. A coupling is the size of eQVzz/h, for the isotope's tabulated quadrupole moment Q (Stone, IAEA, INDC(NDS)-0833, 2021). A site's number counts its element's sites in the structure's order.", "The gradients are those of the magnetic state, whose order, uneven filling of the orbitals or slight distortion can give a site a gradient or an asymmetry that the structure's symmetry forbids. Where it makes a site's atoms differ, the largest is given. An NQR line leaves out the hyperfine field of that order, which would split it.", "The remaining notes are on the crystal's structure and ground state.", "r²SCAN puts the magnetic metals Cr, Fe and Co too low in energy beside many of their compounds, so one that has been made can seem unstable, most of all where that element is among its competing phases.", "r²SCAN can give a metal moments that are too large, or that the real one lacks, and can choose the wrong order."], "caution": "Some of these results are doubtful; see the notes after them.", "structure": {"cell": {"a": 3.826, "c": 15.589}, "sites": [["Co", "4e", 0, 0, 0.1263], ["Pd", "4c", 0, 0.5, 0], ["Pd", "4d", 0, 0.5, 0.25], ["Pd", "4e", 0, 0, 0.3757]], "relaxed_in": "r²SCAN", "starting_structure": "a calculated one from the Alexandria database"}, "values": {"sites": {"Co": {"Vzz_1e21_V_per_m2": -3.66, "asymmetry": 0.0, "Vzz_axis": "along c", "isotope": "59Co", "quadrupole_coupling_size_MHz": 37.2, "highest_NQR_line_MHz": 7.97}, "Pd1": {"Vzz_1e21_V_per_m2": -1.82, "asymmetry": 0.18, "isotope": "105Pd", "quadrupole_coupling_size_MHz": 29.0, "highest_NQR_line_MHz": 8.65}, "Pd2": {"Vzz_1e21_V_per_m2": 0.13, "asymmetry": 0.0, "isotope": "105Pd", "quadrupole_coupling_size_MHz": 2.12, "highest_NQR_line_MHz": 0.635}, "Pd3": {"Vzz_1e21_V_per_m2": -3.13, "asymmetry": 0.0, "isotope": "105Pd", "quadrupole_coupling_size_MHz": 49.9, "highest_NQR_line_MHz": 15.0}}}, "ground_state": {"method": "r²SCAN", "program": "our DFT code", "energy_above_hull_meV_per_atom": 37, "magnetic_order": "ferromagnetic"}, "notes_on_the_results": {"notes": ["By Löwdin's projections, Co's d orbitals hold 7.50 electrons, and dxy + dx²−y² − (dxz + dyz)/2 − dz² is −0.15, with z along the axis of Vzz. These counts move charge from anions to cations, so they compare only between sites with like neighbours, and to about 0.03 electron. A positive imbalance makes Vzz more positive, but uneven p orbitals, which aren't counted, often outweigh it.", "The gradient at Pd1, Pd2 and Pd3 is what is left of large parts that cancel. In our repeats of gradients over 0.3 × 10²¹ V/m² that passed our other checks, our DFT code's and VASP's sizes differed by over a quarter at 3 of 36 sites of Pd and 12 of 55 of Pt.", "At Pd1, Pd2 and Pd3, a coarser mesh of k-points may change the gradient by up to a quarter, or by 0.04 × 10²¹ V/m² where it is small.", "The remaining notes are on the crystal's structure and ground state.", "Another structure of this formula, one from Alexandria in space group P4/mmm, lies 33 meV per atom below the crystal."]}, "run_times": {"this_property": ["Our DFT code, r²SCAN single point with electric field gradients, 2 runs (8 atoms, spin-polarised): 51 s (1,600 k-points) and 1.7 min (3,456 k-points) on 16 vCPUs (AMD EPYC).", "Our DFT code, r²SCAN single point (8 atoms, 784 k-points, spin-polarised): 76 s on 4 vCPUs (AMD EPYC).", "Together these used 46 vCPU-minutes."]}}